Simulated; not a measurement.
{"material": "amorphous SiO₂/largely crystalline HfO₂ with an oxide layer of 75% P and 25% Pa", "family": "dipole layers between amorphous silica and largely crystalline hafnia", "design": {"dopant": "P", "codopant": "Pa", "share": 25}, "added_cations_1e14_per_cm2": {"P": 5.44, "Pa": 1.81}, "method": "Learned potentials made this structure. NEP89 quenched the two films, and PET-MAD relaxed them, and then, with every mass set to 25 u, melted the middle of the stack at 5000 K, held it at 3200 K for 4.5 ps, cooled it to 1400 K in 9 ps and then to 100 K, and relaxed it. r²SCAN at 500 eV (PAW, Γ point, dipole correction) then relaxed it for up to 12 steps, towards 0.12 eV/Å. Atoms tagged 0 stayed where the potentials put them, and those tagged 2 moved as one body. The undoped stacks' and crystalline oxides' values were calculated beforehand in the DFT code, with the same PAW files. A threshold shift is the vacuum step of a blank, which is the same stack with a layer of HfO₂, less this stack's. In trials with P alone, no chain of bonds joined the silica to the hafnia in 3 of 16 cells. The shift of such a cell is that of two separate faces with the oxide between them, and not of a bonded gate stack.", "check_against_measurements": "This method missed its check: for six elements, differences between mean shifts were 0.32 V off, where 0.25 was allowed and predicting no change gives 0.44. That supports a large change's direction, and not its size. The other quantities are unchecked. No measured shift was compared for P. No measured shift was compared for Pa.", "limits": "There is no silicon channel, gate metal or fixed charge, and the layer was put at the interface by hand. The potentials have no explicit long-range electrostatics. PET-MAD's energies favour large dipoles more than r²SCAN's do, so it probably exaggerates differences between layers. The slab's free faces can set its gap. The melt's height is fixed by an assumed volume for each oxide, which the added thickness mostly repeats.", "note": "This is one small glass. Its step scatters from glass to glass by 0.6 to 1.2 V, depending on the layer, so only the mean of many is a prediction. A state's shares are as the DFT code divides it among the atoms, and another division would give other shares.", "zero_of_the_shifts": "The blank only adds HfO₂ to HfO₂, which should shift nothing, yet its vacuum step lies 0.26 ± 0.05 V from that of the stack with no layer, for an unknown cause. So the zero of these shifts is unsure by about that much, and those from the blank were mostly more negative than the measured ones.", "threshold_shift_of_all_cells_V": {"mean": -0.594, "standard_error": 0.094, "cells": 126, "mean_from_the_stack_with_no_layer": -0.326}, "r2SCAN": {"vacuum_step_hafnia_less_silica_eV": -1.131, "slab_gap_eV": 2.772, "highest_filled_state_shares": {"Si": 0.0, "O": 0.95, "Hf": 0.05, "P": 0.0, "Pa": 0.0}, "lowest_empty_state_shares": {"Si": 0.0, "O": 0.1, "Hf": 0.01, "P": 0.0, "Pa": 0.88}, "threshold_shift_V": -0.117, "largest_force_left_eV_per_angstrom": 0.102, "dopants": {"P": {"effective_coordination_number": 3.94, "oxygen_bond_angstrom": 1.54, "share_of_its_oxygens_on_Si": 0.04, "share_of_its_oxygens_on_Hf": 0.78}, "Pa": {"effective_coordination_number": 3.89, "oxygen_bond_angstrom": 2.067, "share_of_its_oxygens_on_Si": 0.0, "share_of_its_oxygens_on_Hf": 0.62}}, "Si_O_Si_bridges": 47, "oxygens_on_one_Si": 2, "O_O_bonds": 0}, "structure_from_the_learned_potentials": {"cell_angstrom": [10.5, 10.5, 30.0], "elements": "Si O O O O O O Si O Si O O Si O Si Si O O O O O O O Si O Si Si Si O Si O O Si O Si O O O Si Si O O O O O O Si Si O O O O O O Si Si O O O O O Si Si O O O O Si O Si O Si Hf O O Hf O O Hf Hf Hf O O Hf O O Hf O O O O O O Hf Hf O O Hf O O O O O O O O Hf O O Hf O O Hf Hf O O Hf O O O O O O Hf O Hf O O O Hf O O O Hf Hf Hf Hf O O O O O Hf Hf O P O P Pa O P P O O O O O P O O O O O P O Pa O O O O O O", "tags": "1110101010101110100110010101011000111110100101100001110011010011010000012111122211122211212122121112111211122212212212112221211112122121212122221111111111111111111111111111", "positions_angstrom": [[7.407, 4.0, 11.737], [2.704, 10.16, 11.18], [10.412, 5.678, 14.145], [4.388, 4.452, 6.02], [2.426, 7.472, 11.454], [7.135, 4.186, 5.953], [2.274, 2.264, 11.781], [8.097, 5.47, 6.329], [6.99, 2.473, 12.012], [2.338, 1.19, 5.765], [6.426, 1.236, 9.769], [5.652, 2.505, 7.398], [5.657, 7.347, 9.558], [7.08, 6.58, 9.747], [9.989, 5.204, 12.631], [0.326, 8.301, 8.39], [8.284, 8.475, 11.694], [5.387, 7.601, 7.998], [7.51, 8.94, 6.932], [6.683, 10.365, 12.171], [4.063, 6.037, 12.767], [2.685, 3.723, 7.733], [7.8, 0.941, 7.522], [1.616, 3.548, 11.036], [9.202, 10.196, 5.376], [6.214, 1.206, 11.39], [0.176, 9.542, 5.708], [3.372, 6.177, 11.307], [9.549, 5.746, 5.628], [3.221, 1.184, 11.033], [9.942, 6.469, 11.629], [5.148, 8.707, 5.736], [6.307, 1.23, 8.17], [0.181, 9.492, 7.322], [1.825, 8.848, 10.874], [6.242, 5.08, 11.976], [9.618, 8.062, 9.449], [4.435, 6.489, 10.136], [7.363, 5.16, 9.041], [5.132, 10.328, 5.993], [8.582, 4.444, 12.741], [1.743, 5.409, 5.793], [5.978, 4.854, 8.234], [2.632, 4.807, 10.864], [0.517, 6.892, 7.6], [3.362, 1.634, 9.462], [5.652, 6.127, 13.077], [0.481, 6.482, 6.026], [0.49, 7.967, 5.24], [2.345, 2.781, 5.307], [3.814, 0.568, 5.447], [5.868, 8.692, 10.433], [1.649, 8.671, 9.264], [0.467, 4.091, 12.015], [2.765, 4.144, 6.162], [6.256, 7.944, 6.668], [7.813, 4.09, 10.157], [6.142, 7.676, 12.868], [8.501, 5.274, 7.904], [4.652, 1.338, 11.721], [6.557, 0.323, 5.33], [7.849, 10.387, 6.261], [6.723, 8.787, 11.82], [0.352, 8.969, 11.544], [1.267, 0.123, 5.135], [1.162, 2.937, 9.569], [5.297, 0.058, 7.618], [2.272, 2.344, 8.478], [1.971, 1.234, 7.348], [5.749, 4.013, 6.844], [7.004, 6.656, 6.049], [9.655, 7.975, 11.081], [10.011, 2.256, 24.43], [4.828, 0.238, 20.595], [6.885, 4.079, 20.988], [0.593, 2.908, 17.28], [1.183, 9.962, 14.915], [3.613, 4.005, 24.856], [2.17, 7.504, 23.334], [4.761, 5.754, 24.422], [2.833, 4.098, 19.696], [9.937, 0.469, 20.368], [2.352, 9.393, 19.204], [10.009, 5.756, 24.438], [6.011, 5.754, 22.837], [6.053, 0.503, 24.804], [0.547, 2.116, 20.734], [4.164, 2.713, 20.181], [8.861, 7.507, 24.865], [9.576, 2.78, 15.85], [8.864, 0.512, 24.864], [1.932, 0.608, 21.127], [8.862, 4.004, 24.86], [4.76, 9.251, 24.428], [6.274, 9.239, 20.697], [0.76, 9.249, 22.853], [1.722, 3.775, 21.228], [6.007, 6.016, 20.726], [8.856, 9.046, 16.812], [0.804, 4.007, 24.802], [4.91, 4.596, 17.523], [4.081, 5.561, 20.109], [7.259, 7.504, 21.259], [3.288, 9.252, 23.04], [4.852, 7.782, 20.664], [7.451, 9.023, 18.987], [5.699, 4.035, 15.706], [8.54, 2.257, 23.04], [0.804, 0.506, 24.803], [7.426, 7.506, 23.331], [9.931, 3.054, 18.836], [3.612, 7.504, 24.855], [10.012, 9.255, 24.44], [3.253, 7.466, 19.545], [8.539, 9.258, 23.053], [3.285, 5.754, 23.039], [0.76, 9.209, 20.623], [0.767, 2.255, 22.847], [5.054, 1.321, 18.232], [7.254, 0.456, 21.251], [0.759, 5.759, 22.851], [3.291, 2.253, 23.046], [6.054, 4.011, 24.803], [6.029, 2.035, 20.705], [3.613, 0.502, 24.859], [7.92, 7.436, 17.518], [1.793, 2.184, 19.099], [7.459, 2.253, 19.35], [4.624, 8.821, 18.372], [7.427, 0.507, 23.336], [2.179, 7.808, 21.172], [8.538, 5.757, 23.05], [6.052, 7.5, 24.799], [8.105, 4.128, 19.178], [7.424, 4.007, 23.331], [3.313, 0.718, 19.385], [4.76, 2.254, 24.435], [0.219, 0.866, 17.255], [6.014, 2.26, 22.852], [7.522, 3.774, 17.055], [0.803, 7.506, 24.812], [6.014, 9.25, 22.846], [2.175, 4.004, 23.33], [2.176, 0.503, 23.332], [6.996, 5.885, 18.944], [8.095, 2.609, 16.105], [2.511, 3.969, 17.589], [3.51, 5.06, 16.997], [8.907, 0.066, 18.339], [4.725, 2.149, 15.84], [10.278, 6.222, 19.842], [10.277, 6.013, 15.678], [6.047, 7.839, 16.601], [9.509, 6.476, 18.507], [9.525, 5.005, 20.444], [5.299, 10.22, 16.334], [0.021, 9.113, 18.672], [4.542, 1.026, 16.828], [3.056, 0.664, 17.125], [8.796, 6.312, 15.99], [3.15, 6.377, 17.658], [0.63, 7.251, 15.95], [1.268, 5.887, 19.52], [4.832, 8.739, 16.849], [7.192, 2.823, 14.898], [1.204, 9.318, 16.607], [0.338, 4.838, 16.474], [10.138, 7.473, 20.712], [3.527, 8.5, 16.139], [3.641, 4.876, 15.508], [7.835, 1.266, 16.789], [6.046, 5.534, 14.521]]}, "structure_after_r2SCAN": {"cell_angstrom": [10.5, 10.5, 30.0], "elements": "Si O O O O O O Si O Si O O Si O Si Si O O O O O O O Si O Si Si Si O Si O O Si O Si O O O Si Si O O O O O O Si Si O O O O O O Si Si O O O O O Si Si O O O O Si O Si O Si Hf O O Hf O O Hf Hf Hf O O Hf O O Hf O O O O O O Hf Hf O O Hf O O O O O O O O Hf O O Hf O O Hf Hf O O Hf O O O O O O Hf O Hf O O O Hf O O O Hf Hf Hf Hf O O O O O Hf Hf O P O P Pa O P P O O O O O P O O O O O P O Pa O O O O O O", "tags": "1110101010101110100110010101011000111110100101100001110011010011010000012111122211122211212122121112111211122212212212112221211112122121212122221111111111111111111111111111", "positions_angstrom": [[7.343, 3.983, 11.71], [2.632, 10.232, 11.196], [10.374, 5.689, 14.037], [4.388, 4.452, 6.02], [2.407, 7.544, 11.457], [7.135, 4.186, 5.953], [2.244, 2.342, 11.768], [8.097, 5.47, 6.329], [7.008, 2.439, 11.981], [2.338, 1.19, 5.765], [6.397, 1.211, 9.771], [5.652, 2.505, 7.398], [5.614, 7.332, 9.554], [7.044, 6.572, 9.763], [9.897, 5.217, 12.545], [0.326, 8.301, 8.39], [8.23, 8.499, 11.638], [5.387, 7.601, 7.998], [7.51, 8.94, 6.932], [6.592, 10.341, 12.178], [3.98, 6.038, 12.72], [2.685, 3.723, 7.733], [7.8, 0.941, 7.522], [1.53, 3.576, 10.986], [9.202, 10.196, 5.376], [6.178, 1.194, 11.389], [0.176, 9.542, 5.708], [3.29, 6.213, 11.268], [9.549, 5.746, 5.628], [3.189, 1.241, 11.047], [9.885, 6.482, 11.548], [5.148, 8.707, 5.736], [6.307, 1.23, 8.17], [0.181, 9.492, 7.322], [1.779, 8.904, 10.88], [6.102, 4.987, 11.924], [9.59, 8.088, 9.414], [4.374, 6.483, 10.104], [7.358, 5.167, 9.038], [5.132, 10.328, 5.993], [8.462, 4.528, 12.732], [1.743, 5.409, 5.793], [5.978, 4.854, 8.234], [2.482, 4.883, 10.825], [0.517, 6.892, 7.6], [3.358, 1.662, 9.474], [5.568, 6.087, 13.009], [0.481, 6.482, 6.026], [0.49, 7.967, 5.24], [2.345, 2.781, 5.307], [3.814, 0.568, 5.447], [5.801, 8.686, 10.42], [1.628, 8.7, 9.273], [0.307, 4.056, 11.909], [2.765, 4.144, 6.162], [6.256, 7.944, 6.668], [7.803, 4.095, 10.15], [6.112, 7.617, 12.808], [8.501, 5.274, 7.904], [4.623, 1.39, 11.733], [6.557, 0.323, 5.33], [7.849, 10.387, 6.261], [6.666, 8.773, 11.798], [0.294, 8.993, 11.528], [1.267, 0.123, 5.135], [1.127, 2.918, 9.53], [5.297, 0.058, 7.618], [2.272, 2.344, 8.478], [1.971, 1.234, 7.348], [5.749, 4.013, 6.844], [7.004, 6.656, 6.049], [9.607, 8.001, 11.042], [9.851, 2.249, 24.226], [4.681, 0.221, 20.353], [6.726, 4.063, 20.785], [0.417, 2.87, 17.092], [1.002, 9.944, 14.771], [3.453, 3.997, 24.653], [2.011, 7.496, 23.131], [4.602, 5.746, 24.219], [2.689, 4.088, 19.478], [9.79, 0.46, 20.197], [2.177, 9.367, 18.954], [9.85, 5.748, 24.235], [5.851, 5.747, 22.634], [5.893, 0.496, 24.6], [0.401, 2.104, 20.539], [4.002, 2.68, 19.957], [8.702, 7.499, 24.662], [9.409, 2.783, 15.638], [8.705, 0.505, 24.661], [1.796, 0.592, 20.918], [8.703, 3.996, 24.656], [4.6, 9.243, 24.225], [6.128, 9.224, 20.497], [0.601, 9.241, 22.65], [1.595, 3.751, 21.015], [5.847, 6.0, 20.528], [8.686, 9.07, 16.653], [0.644, 3.999, 24.599], [4.723, 4.511, 17.358], [3.922, 5.545, 19.946], [7.102, 7.49, 21.054], [3.129, 9.245, 22.837], [4.706, 7.77, 20.453], [7.311, 9.014, 18.8], [5.518, 3.963, 15.54], [8.38, 2.249, 22.837], [0.645, 0.498, 24.599], [7.266, 7.498, 23.128], [9.75, 3.022, 18.635], [3.453, 7.496, 24.652], [9.852, 9.247, 24.236], [3.114, 7.454, 19.347], [8.38, 9.25, 22.85], [3.125, 5.746, 22.836], [0.6, 9.198, 20.413], [0.608, 2.247, 22.644], [4.87, 1.317, 17.974], [7.093, 0.444, 21.044], [0.599, 5.751, 22.648], [3.132, 2.245, 22.843], [5.894, 4.003, 24.6], [5.866, 2.021, 20.509], [3.454, 0.494, 24.656], [7.769, 7.44, 17.328], [1.627, 2.165, 18.891], [7.284, 2.227, 19.138], [4.487, 8.813, 18.167], [7.268, 0.499, 23.133], [2.038, 7.817, 20.957], [8.378, 5.749, 22.846], [5.893, 7.493, 24.595], [7.933, 4.11, 18.978], [7.264, 3.999, 23.128], [3.156, 0.706, 19.172], [4.6, 2.246, 24.232], [0.027, 0.84, 17.079], [5.854, 2.253, 22.649], [7.359, 3.755, 16.858], [0.644, 7.498, 24.609], [5.854, 9.242, 22.642], [2.015, 3.996, 23.127], [2.017, 0.495, 23.129], [6.819, 5.863, 18.735], [7.935, 2.591, 15.906], [2.332, 3.918, 17.366], [3.341, 5.006, 16.805], [8.741, 0.071, 18.16], [4.507, 2.089, 15.572], [10.116, 6.196, 19.66], [10.142, 6.016, 15.556], [5.901, 7.822, 16.395], [9.326, 6.463, 18.343], [9.368, 4.972, 20.256], [5.112, 10.186, 16.092], [-0.172, 9.125, 18.49], [4.35, 0.986, 16.584], [2.87, 0.61, 16.902], [8.65, 6.321, 15.801], [2.993, 6.312, 17.489], [0.471, 7.256, 15.873], [1.096, 5.862, 19.323], [4.679, 8.707, 16.644], [7.013, 2.784, 14.712], [1.105, 9.321, 16.464], [0.148, 4.83, 16.365], [9.996, 7.448, 20.532], [3.37, 8.439, 15.956], [3.484, 4.845, 15.317], [7.694, 1.251, 16.59], [5.947, 5.512, 14.461]]}, "run_times": ["melt and quench of 2 cells with the learned potential PET-MAD, 64 runs (172 atoms): 2,131 to 17,304 s each on 4 vCPUs (AMD EPYC, Intel Xeon).", "r²SCAN relaxation, 128 runs (172 atoms): 285 to 2,963 s each on 16 vCPUs (AMD EPYC, Intel Xeon).", "HSE06 single point, 4 runs (172 atoms): 396 to 627 s each on 16 vCPUs (AMD EPYC)."]}